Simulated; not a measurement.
{"formula": "Na5CuO2(CO3)", "space_group": "Pmm2", "property": "spin–orbit splittings at the band edges", "method": {"name": "r²SCAN with spin–orbit coupling", "program": "dft", "known_error": "In our tests on 11 semiconductors with no atom heavier than tellurium, r²SCAN's split-off energies were typically 5% under the measured ones (in Carrier and Wei, arXiv:cond-mat/0403409), while its gaps are usually too narrow, and its spin splittings have had only one test against measurement (Sakano et al., arXiv:1205.3005)."}, "notes": ["The bands, and so the gap, were made self-consistent with spin–orbit coupling, with no atom moved.", "The remaining notes are on the crystal's structure and ground state.", "r²SCAN binds monovalent Cu in oxides too weakly against divalent Cu and the metal, by about 0.1 eV for each Cu atom in our test against measurement. So it makes Cu₂O unstable against CuO and Cu, though the real one is stable.", "r²SCAN puts Cu's and Ag's filled d levels too high, so such a compound's gap is typically 0.8 to 1.5 eV too narrow, and can close."], "values": {"r²SCAN_gap_without_the_coupling_eV": 1.87, "r²SCAN_gap_with_the_coupling_eV": 1.86, "valence_top_at": "Γ", "conduction_bottom_at": "Γ", "valence_spin_splitting_meV": 0, "valence_spin_splitting_coefficient_α_eV_Å": "under 0.05", "conduction_spin_splitting_meV": 0, "conduction_spin_splitting_coefficient_α_eV_Å": "under 0.05"}, "structure": {"cell": {"a": 4.409, "b": 8.398, "c": 4.785}, "sites": [["Na", "1a", 0, 0, 0], ["Na", "2g", 0, 0.2736, 0.4591], ["Na", "2h", 0.5, 0.2542, 0.9656], ["Cu", "1b", 0, 0.5, 0.9571], ["C", "1c", 0.5, 0, 0.5368], ["O", "1c", 0.5, 0, 0.8057], ["O", "2g", 0, 0.2873, 0.9562], ["O", "2h", 0.5, 0.1342, 0.4048]], "relaxed_in": "r²SCAN", "starting_structure": "a calculated one from the Materials Project"}, "ground_state": {"method": "r²SCAN", "program": "dft", "energy_above_hull_meV_per_atom": 27, "magnetic_order": "none"}, "notes_on_the_results": {"notes": ["Without the coupling, neither edge is a threefold level that lies clear of the other bands, so no split-off energy is given.", "Spins at the valence edge: the band's two branches lie within 1 meV of each other. Near Γ they have no splitting that is linear in k, or one with a coefficient under 0.05 eV Å. The fit gives about 0.013, which is too small to be resolved here.", "Spins at the conduction edge: the band's two branches lie within 1 meV of each other. Near Γ they have no splitting that is linear in k, or one with a coefficient under 0.05 eV Å."]}, "run_times": {"this_property": ["r²SCAN+SOC single point with band energies (12 atoms, 48 k-points, with a search for the band edges over many further k-points): 28 s on 16 vCPUs (Intel Xeon)."]}}